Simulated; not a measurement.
{"subject": "Diffusion of one Ni adatom on Ni(111)", "series": ["Adatoms on Ni(111), in which the adatom changes", "Ni adatoms on metals' close-packed faces, in which the substrate's metal changes", "Metals' own adatoms on metals' close-packed faces, in which the metal changes"], "substrate": "The cell has Ni₆₄ and one adatom, in 10.05 × 10.05 Å at 60°, and is 22.0 Å high. It was cut from the fcc crystal (a = 3.554 Å in RPBE), with close-packed rows along x, and its lowest 32 atoms are held. In RPBE the slab's moments of over 0.3 μB are all parallel. The clean slab was relaxed in each semilocal method, also from one random shake, which found nothing lower by over 0.02 eV. No other reconstruction was tried, whatever the real face does.", "method": {"RPBE": "Plane-wave PAW in the DFT code, with a cutoff of 420 eV (the middle of a smooth one), 3 × 3 k-points centred on Γ, Gaussian smearing of 0.15 eV extrapolated to zero, and a dipole correction. Spin is collinear, with a free moment. Each site and saddle is converged to 0.03 eV/Å on DFT's own forces, and each saddle's DFT curvature along its path is negative or nearly zero, unless a doubt says otherwise. Forces had an SCF tolerance of 1e-6 eV an atom, which is looser than the default. Each energy had the default, and the program's search for lower electronic states. In a magnetic slab that search keeps the order of the slab's moments.", "r²SCAN+rVV10": "Converged in the same way at its own lattice constant (-2.5%), with a cutoff of 510 eV. Its points began at RPBE's, and it had no search of its own for other sites or paths.", "search": "The learned potential PET-OMat-S v1.0.0, corrected to this case's 12 RPBE points, proposed the structures. From 6 unlike places it found 2 sites and traced 1 path between sites, and 4 exchanges with one surface atom, of which DFT followed the lowest if it came within about 0.6 eV of the hops. Every energy here is DFT's, but which sites a saddle joins, and the stability of each point in other directions, rest on that corrected potential.", "left_out": "The energies have no zero-point or thermal part, and no spin–orbit coupling. The cell is neutral, and the surface has no defects but those named."}, "known_errors": ["Against 87 measured barriers on flat faces, mostly of metals, r²SCAN+rVV10's median error is 26% (0.08 eV), more often too high than too low, which misses our mark of 20%. Between cases that share an adatom or a substrate and differ by over 0.1 eV, it has the right order in 169 of 186 pairs, with a mean error of 47% of the mean difference. The measurements have errors too, and those of different laboratories sometimes differ severalfold. On the 67 that all three have, the median errors are 25% in r²SCAN+rVV10, 26% in PBEsol and 19% in RPBE.", "Against 26 measured adsorption energies of metal atoms, nearly all on metals, r²SCAN+rVV10's median error is 26% (0.53 eV; always guessing the measured median gives 15%), and it binds too strongly in 21. That misses our mark of 10%.", "A harder search from other starts, begun on another potential, was made for 24 random cases of this sort. It changed none of 31 barriers by over 0.03 eV, and 2 more had a value in only one of the searches. Rearranged structures are only met by chance, and it met one over 0.1 eV below the usual search's lowest in 1 of those cases. In one its lowest site was 1.6 eV (20%) higher.", "In 15 random cases on flat metals, two more layers with a finer k-mesh and more vacuum changed barriers by a mean of 0.01 eV (2% of their mean size) and at most 0.03 eV, and adsorption energies by a mean of 0.04 eV (1% or less of their mean size) and at most 0.14 eV. In 1 case the larger cell gave no barrier. In one more the two cells' lowest sites were unlike structures, 2.8 eV apart.", "In 11 random cases on flat metals, a wider cell changed barriers by a mean of 0.01 eV (3% of their mean size) and at most 0.07 eV, and adsorption energies by a mean of 0.04 eV (1% of their mean size) and at most 0.11 eV. In one more the two cells' lowest sites were unlike structures, 1.1 eV apart."], "meanings": "An adsorption energy is from the clean slab and the free atom, and is negative where the atom binds. A barrier for hopping is the highest saddle on the lowest route that was found from the adatom's lowest site to a copy of it, less that site's energy. A structure counts as rearranged, and not as a site, if an atom of the slab has left its place, or if the adatom lies over 2 Å below where it would touch the slab from above (by covalent radii).", "energies_eV": {"barrier for hopping, in the easiest direction": {"RPBE": 0.096, "r²SCAN+rVV10": 0.096}, "adsorption energy": {"RPBE": -3.113, "r²SCAN+rVV10": -3.606}}, "rates_per_second": {"about": "At 25, 100, 250 and 400 °C, for crossing one copy of that saddle from the site that its barrier counts from, by transition-state theory with no tunnelling or recrossing. Every method takes RPBE's prefactors, which treat the adatom alone, on a held slab, as a quantum harmonic oscillator. The prefactors haven't been checked against measurements, and an error of 0.1 eV in a barrier changes a rate 49-fold at 25 °C and 5.6-fold at 400 °C.", "hopping, in the easiest direction": {"prefactor": "2.3e12, 2.3e12, 2.3e12, 2.3e12 (from vibrations of 3.0, 3.0 and 6.2 THz at the site, and 3.9 and 6.3 THz across the saddle)", "RPBE": "5.5e10, 1.2e11, 2.7e11, 4.4e11", "r²SCAN+rVV10": "5.5e10, 1.2e11, 2.7e11, 4.4e11"}}, "routes_in_RPBE": {"barrier for hopping, in the easiest direction": "Routes of this height span the whole plane. On the corrected potential one of them has 2 moves, of 1.5 and 1.5 Å, and advances by (1.3, 2.2) Å."}, "sites_and_saddles_in_RPBE": {"lowest site": {"place": "an fcc hollow (above no atom of the second layer)", "nearest_neighbours_A": "3 Ni at 2.33", "height_over_the_clean_slab's_outermost_atom_A": 1.82, "most_displaced_atom_of_the_slab": "Ni, by 0.03 Å", "adatom's_Bader_charge_e": 0.07, "adatom's_Hirshfeld_moment_muB_along_the_top_layer's": 0.89, "change_in_the_work_function_eV": -0.42, "atoms_around_the_adatom_A": "Ni 0.00 0.00 0.00; Ni -1.28 -0.74 -1.80; Ni 1.28 -0.74 -1.80; Ni 0.00 1.48 -1.80; Ni 0.00 -2.90 -1.79; Ni -2.51 1.45 -1.79; Ni 2.51 1.45 -1.79; Ni -1.26 0.73 -3.84; Ni 1.26 0.73 -3.84; Ni 0.00 -1.45 -3.84"}, "saddle of the hop": {"energy_over_the_lowest_site_eV": 0.096, "place": "a bridge", "nearest_neighbours_A": "2 Ni at 2.27, 1 Ni at 2.71, 1 Ni at 2.72", "height_over_the_clean_slab's_outermost_atom_A": 1.79, "most_displaced_atom_of_the_slab": "Ni, by 0.11 Å", "adatom's_Bader_charge_e": 0.07, "adatom's_Hirshfeld_moment_muB_along_the_top_layer's": 0.89, "change_in_the_work_function_eV": -0.41, "adatom's_rough_share_of_the_motion_along_the_path": 0.95, "atoms_around_the_adatom_A": "Ni 0.00 0.00 0.00; Ni -1.33 0.00 -1.83; Ni 1.34 0.00 -1.83; Ni 0.00 -2.11 -1.70; Ni 0.00 2.11 -1.71; Ni -2.53 2.19 -1.78; Ni 2.53 2.19 -1.78; Ni -2.53 -2.18 -1.79; Ni 2.53 -2.18 -1.79; Ni 0.00 -0.73 -3.83; Ni -3.79 -0.01 -1.80; Ni 3.79 -0.01 -1.80"}, "other site 1": {"energy_over_the_lowest_site_eV": 0.009, "place": "an hcp hollow (above an atom of the second layer)", "nearest_neighbours_A": "3 Ni at 2.33", "height_over_the_clean_slab's_outermost_atom_A": 1.81, "most_displaced_atom_of_the_slab": "Ni, by 0.04 Å", "adatom's_Bader_charge_e": 0.08, "adatom's_Hirshfeld_moment_muB_along_the_top_layer's": 0.92, "change_in_the_work_function_eV": -0.42, "atoms_around_the_adatom_A": "Ni 0.00 0.00 0.00; Ni -1.28 0.74 -1.79; Ni 1.28 0.74 -1.79; Ni 0.00 -1.48 -1.79; Ni 0.00 2.90 -1.79; Ni -2.51 -1.45 -1.79; Ni 2.51 -1.45 -1.79; Ni 0.00 0.00 -3.84"}}, "clean_surface": {"work_function_eV": {"RPBE": 4.86, "r²SCAN+rVV10": 4.98}, "top_layer's_d_band_centre_from_the_Fermi_level_eV": {"RPBE": {"Ni": -1.41}}, "largest_Hirshfeld_moment_of_an_atom_muB": {"RPBE": 0.71, "r²SCAN+rVV10": 0.84}}, "free_atom": {"moment_muB": {"RPBE": 2.0, "r²SCAN+rVV10": 2.0}}, "run_times": ["r²SCAN+rVV10 relaxation of a bulk metal in the DFT code (1 atoms): 9 s on 8 vCPUs (AMD EPYC).", "r²SCAN+rVV10 relaxation of a clean slab (64 atoms): 390 s on 16 vCPUs (AMD EPYC).", "RPBE relaxation of a bulk metal in the DFT code (1 atoms): 8 s on 8 vCPUs (AMD EPYC).", "RPBE relaxation of a clean slab, 2 runs (64 atoms): 31 to 157 s each on 16 vCPUs (AMD EPYC).", "search for sites and paths on the learned potential PET-OMat-S v1.0.0 (65 atoms): 180 s on 8 vCPUs (AMD EPYC).", "RPBE single points that steer the search in the DFT code, 3 runs (65 atoms): 50 to 74 s each on 16 vCPUs (AMD EPYC).", "search for sites and paths on the learned potential PET-OMat-S v1.0.0, corrected to the DFT points so far, 5 runs (65 atoms): 24 to 127 s each on 8 vCPUs (AMD EPYC, Intel Xeon).", "RPBE points that settle a minimum, and its search for lower states, in the DFT code, 2 runs (65 atoms): 143 to 154 s each on 16 vCPUs (AMD EPYC).", "RPBE points that settle a saddle, and its search for lower states, in the DFT code (65 atoms): 208 s on 16 vCPUs (AMD EPYC).", "RPBE single point of a clean slab, with the search for lower states, in the DFT code (64 atoms): 146 s on 16 vCPUs (AMD EPYC).", "RPBE states of a free atom in the DFT code (1 atoms): 18 s on 8 vCPUs (AMD EPYC).", "RPBE single points for the adatom's vibrations in the DFT code, 2 runs (65 atoms): 184 to 194 s each on 16 vCPUs (AMD EPYC).", "r²SCAN+rVV10 single point of a clean slab, with the search for lower states, in the DFT code (64 atoms): 299 s on 16 vCPUs (AMD EPYC).", "r²SCAN+rVV10 states of a free atom in the DFT code (1 atoms): 150 s on 8 vCPUs (AMD EPYC).", "r²SCAN+rVV10 points that settle a minimum, and its search for lower states, in the DFT code, 2 runs (65 atoms): 384 to 390 s each on 16 vCPUs (AMD EPYC).", "r²SCAN+rVV10 points that settle a saddle, and its search for lower states, in the DFT code (65 atoms): 919 s on 16 vCPUs (AMD EPYC)."]}